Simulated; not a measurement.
{"formula": "YZr2Cu9", "space_group": "R-3m", "property": "electric field gradients and quadrupole couplings", "method": {"name": "r²SCAN", "program": "dft", "known_error": "In our tests on 74 crystals, none a known magnet or with a U, 83 quadrupole couplings lay typically 10% from the measured ones, but small ones can be far off, and in four salts with nearly degenerate d orbitals Fe's Mössbauer splittings were mostly 1.6 to 3 times too large."}, "notes": ["The gradients are for atoms at rest. Vzz is the tensor's principal value of largest size. A coupling is the size of eQVzz/h, for the isotope's tabulated quadrupole moment Q (Stone, IAEA, INDC(NDS)-0833, 2021). A site's number counts its element's sites in the structure's order.", "The gradients are those of the magnetic state, whose order, uneven filling of the orbitals or slight distortion can give a site a gradient or an asymmetry that the structure's symmetry forbids. Where it makes a site's atoms differ, the largest is given. An NQR line leaves out the hyperfine field of that order, which would split it.", "The remaining notes are on the crystal's structure and ground state.", "r²SCAN can give a metal moments that are too large, or that the real one lacks, and can choose the wrong order."], "caution": "Some of these results are doubtful; see the notes after them.", "structure": {"cell": {"a": 5.011, "c": 24.41}, "sites": [["Y", "3a", 0, 0, 0], ["Zr", "6c", 0, 0, 0.1444], ["Cu", "3b", 0, 0, 0.5], ["Cu", "6c", 0, 0, 0.3325], ["Cu", "18h", 0.1663, 0.8337, 0.2496]], "relaxed_in": "r²SCAN", "starting_structure": "a calculated one from the Alexandria database"}, "values": {"sites": {"Y": {"Vzz_1e21_V_per_m2": 4.69, "asymmetry": 0.0}, "Zr": {"Vzz_1e21_V_per_m2": 3.25, "asymmetry": 0.0, "isotope": "91Zr", "quadrupole_coupling_size_MHz": 13.8, "highest_NQR_line_MHz": 4.15}, "Cu1": {"Vzz_1e21_V_per_m2": -2.62, "asymmetry": 0.0, "Vzz_axis": "along c", "isotope": "63Cu", "quadrupole_coupling_size_MHz": 13.9, "highest_NQR_line_MHz": 6.96}, "Cu2": {"Vzz_1e21_V_per_m2": -3.04, "asymmetry": 0.0, "Vzz_axis": "along c", "isotope": "63Cu", "quadrupole_coupling_size_MHz": 16.2, "highest_NQR_line_MHz": 8.08}, "Cu3": {"Vzz_1e21_V_per_m2": 2.77, "asymmetry": 0.68, "Vzz_axis": "at right angles to c", "isotope": "63Cu", "quadrupole_coupling_size_MHz": 14.7, "highest_NQR_line_MHz": 7.92}}}, "ground_state": {"method": "r²SCAN", "program": "dft", "energy_above_hull_meV_per_atom": 45, "magnetic_order": "antiferromagnetic", "kind_of_order_is_decided_in_this_method": false}, "notes_on_the_results": {"notes": ["By Löwdin's projections, Cu1's d orbitals hold 9.70 electrons, and dxy + dx²−y² − (dxz + dyz)/2 − dz² is −0.03, with z along the axis of Vzz; Cu2's d orbitals hold 9.75 electrons, and dxy + dx²−y² − (dxz + dyz)/2 − dz² is 0.00, with z along the axis of Vzz; Cu3's d orbitals hold 9.72 electrons, and dxy + dx²−y² − (dxz + dyz)/2 − dz² is +0.01, with z along the axis of Vzz. These counts move charge from anions to cations, so they compare only between sites with like neighbours, and to about 0.03 electron. A positive imbalance makes Vzz more positive, but uneven p orbitals, which aren't counted, often outweigh it.", "At Y and Zr, a coarser mesh of k-points may change the gradient by up to a quarter, or by 0.04 × 10²¹ V/m² where it is small.", "The remaining notes are on the crystal's structure and ground state.", "The magnetic order is undecided, since the lowest states are too close to rank with confidence."]}, "run_times": {"this_property": ["r²SCAN single point with electric field gradients, 2 runs (24 atoms, spin-polarised): 2.1 min (256 k-points) and 2.8 min (675 k-points) on 16 vCPUs.", "r²SCAN single point (24 atoms, 256 k-points, spin-polarised): 75 s on 16 vCPUs (AMD EPYC).", "Together these used 98 vCPU-minutes."]}}